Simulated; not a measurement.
{"formula": "ScF3", "space_group": "Pm-3m", "property": "the elastic constants, and the bulk, shear and Young's moduli", "method": {"name": "small strains, starting from the crystal as relaxed in BLYP", "program": "our DFT code", "run_in": "BLYP", "as_run": ["Our DFT code strained the relaxed crystal, in BLYP."], "in_general": "The cell is strained slightly along each independent direction, its atoms are relaxed, and the elastic constants are read from the stresses, in the ground state's own method and magnetic order. The moduli are Hill's means for a dense polycrystal at 0 K. They say how a perfect crystal gives at first, and nothing of when it yields or breaks. Our DFT code, VASP or ABINIT gives the forces and stresses, and our own scripts fit the constants to them. Outside our DFT code they also relax the atoms, and they correct VASP's stress for its cutoff."}, "notes": ["Our DFT code strained the relaxed crystal, in BLYP."], "caution": "Some of these results are doubtful; see the notes after them.", "structure": {"cell": {"a": 4.088}, "sites": [["Sc", "1a", 0, 0, 0], ["F", "3d", 0.5, 0, 0]], "relaxed_in": "BLYP", "starting_structure": "a measured one from the Crystallography Open Database"}, "values": {"bulk_modulus_in_GPa": 87, "shear_modulus_in_GPa": 41, "Young's_modulus_in_GPa": 106}, "notes_on_the_results": {"notes": ["Elastic constants in GPa (atoms relaxed under strains of about 1%): C₁₁ = 225, C₁₂ = 17.6, C₄₄ = 19.1.", "A polycrystal, by Hill's mean: bulk modulus 86.8 GPa, shear modulus 40.7 GPa, Young's modulus 106 GPa, Poisson's ratio 0.30. The crystal is so anisotropic that the mean is only a rough guide, since Reuss's and Voigt's bounds put the shear modulus between 28.3 and 53.0 GPa."]}, "run_times": {"this_calculation": ["Our DFT code, BLYP relaxation in a fixed cell for the elastic constants, 2 runs (4 atoms, 256 k-points, 1 step): 2 s each on 4 vCPUs (Intel Xeon)."]}}